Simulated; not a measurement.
{"formula": "GaN", "space_group": "P6_3mc", "property": "point defect", "of": {"defect": "La on Ga's site"}, "method": {"name": "HSE06 supercell at one k-point, with the atoms relaxed from where r²SCAN left them after a search in PBEsol, and corrected for its size, with r²SCAN's changes of energy in a larger supercell of 140 atoms", "program": "VASP 6.6.1, with our DFT code for the band gap and the permittivities, and pydefect 0.10.1 for the correction", "known_error": "This sort of defect wasn't checked systematically, but donors' levels deeper than 0.1 eV were 0.3 eV from measured ones on average, and anion vacancies' 0.5 eV; those tests had no larger supercell and no relaxation in the hybrid. This method failed a later check on impurities of many sorts, though it would have passed without the cases in Ge. It missed 11 of 52 measured levels, and we allowed at most a fifth. With each missed one put at a band edge, it was off by 17% of the gap on average, and a guess of mid-gap by 24%. That leaves out 54 more, which it hadn't settled or hadn't been run for. Of the 33 in hosts other than Ge it missed 2, and was off by 9%, against that guess's 24%."}, "notes": ["Charges from +2 to −2 were calculated, in a supercell of 72 atoms whose images lie 9.5 Å apart. There, at one mean-value k-point, away from Γ, VASP relaxed 18 defect structures with PBEsol, and then, with r²SCAN, the best at each charge that the defect held. A relaxation stops, often at its first step in the second functional, once it is predicted to gain under 4 meV more in the first or 8 meV in the second, and that gain is counted. One that runs out of steps may have up to 50 meV left. The size correction (after Kumagai and Oba) uses a static permittivity of 9.6 to 10.6 by axis.", "Where La has a partly filled d or f shell, its levels are less sure, since its starting structures and spins come from semilocal functionals, and a hybrid too can misplace such a shell.", "An electron that might trap itself beside it wasn't sought. Only the nearest neighbours are listed, so longer bonds may be left out.", "The remaining notes are on the crystal's structure and ground state.", "The gap in r²SCAN is typically 20 to 30% too narrow, by our tests."], "caution": "Some of these results are doubtful; see the notes after them.", "structure": {"cell": {"a": 3.183, "c": 5.183}, "sites": [["Ga", "2b", "1/3", "2/3", 0], ["N", "2b", "1/3", "2/3", 0.3768]], "relaxed_in": "r²SCAN", "starting_structure": "a calculated one from the Materials Project"}, "values": {"host_band_gap_eV": 3.2, "stable_charges": [1, 0], "transition_levels": [{"charges": "+1/0", "above_valence_band_eV": 0.13, "below_conduction_band_eV": 3.07}]}, "ground_state": {"method": "r²SCAN", "program": "our DFT code", "energy_above_hull_meV_per_atom": 0, "magnetic_order": "none"}, "notes_on_the_results": {"notes": ["VASP then relaxed the perfect cell and four of the defect's structures in HSE06, on the same lattice. The perfect cell's atoms hardly moved. The valence-band top is the perfect cell's highest level, moved by r²SCAN's step from its k-point to the true top, and the gap of 3.2 eV is HSE06's by our DFT code.", "With r²SCAN, VASP also relaxed the states that are stable or nearly so in a larger supercell, of 140 atoms whose images lie 12.2 Å apart, and corrected them likewise. That changed their energies by −0.05 eV at +1 and −0.22 eV at 0. HSE06 wasn't run in that cell, and its energies at those charges are given the same changes. A still larger cell might move a level by up to as much again, either way.", "As the Fermi level rises through the gap, the defect's charge goes from +1 to 0. (+1/0) lies 0.13 eV above the valence-band top and 3.07 eV below the conduction-band bottom. No negative state was found to be stable in the gap.", "Counting from the valence-band top, the study from r²SCAN's energies, in the same gap, has (+1/0) at 0.34 eV.", "At a charge of 0, it has 4 N at 2.25 to 2.30 Å, where Ga had 4 N at 1.95 Å. At a charge of +1, with one unpaired electron and 47% of the atoms' spin on one N, it has 4 N at 2.24 to 2.31 Å, where Ga had 4 N at 1.95 Å.", "The defect's own relaxation in HSE06 gained 0.03 eV at +2, 0.03 eV at +1 and 0.03 eV at 0.", "HSE06 often makes so wide a gap too narrow, by a few tenths of an eV or, in the widest, by over 2 eV, so levels may lie further from one edge or both than is given, and one just inside the true gap may be missed.", "The functionals r²SCAN, HSE06 and DD-RSH-CAM agree that this defect can turn positive (a donor level), and that it is stable at a charge of +1 and 0. A level counts here however deep it is, and needn't dope the crystal. The one level that can be compared is (+1/0): r²SCAN, HSE06 and DD-RSH-CAM put it 11%, 4% and 17% of the way up their gaps, and differ by 13% of the gap. These results aren't independent: each hybrid starts from r²SCAN's structures and spins and tries no other charge, and r²SCAN takes HSE06's band edges.", "Across a series of dopants on Ga's site in this crystal, r²SCAN, HSE06 and DD-RSH-CAM mostly agree on the trend of the levels that all three give as values. Among 13 dopants, 24 pairs of those levels have the same charges and lie at least 5% of the gap apart in some functional, and all three put 23 of these pairs in the same order. That leaves out any level that one of them doesn't settle, on which they may agree less. On whether a dopant can turn positive, negative, both or neither anywhere in the gap, they agree for 11 of the 13 whose stable charges all three give."]}, "run_times": {"this_property": ["Our DFT code, r²SCAN single point (4 atoms, 245 k-points): 5 s on 4 vCPUs (AMD EPYC).", "Our DFT code, HSE06 single point (4 atoms, 245 k-points): 9 s on 16 vCPUs (AMD EPYC).", "Our DFT code, r²SCAN single point with band energies (4 atoms, 486 k-points, bands at 4 k-points): 3 s on 4 vCPUs (AMD EPYC).", "Our DFT code, r²SCAN DFPT Γ-point phonons, permittivity and Born charges with their ground state (4 atoms, 486 k-points, further k-points of its own for the field's response): 17 s on 4 vCPUs (AMD EPYC).", "pydefect, finite-size charge corrections, 28 runs: 2 to 3 s each on 4 vCPUs, summing to 66 s.", "Its runs, timed or not, include those on the perfect crystal, and the semilocal search for the defect's structures."]}}